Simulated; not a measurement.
{"subject": "A step of wet etching: the Ge–H bond of GeH(GeH₃)₂–H, attacked in water by HF with HCl, with 3 further water molecules", "context": "The cluster is a free molecule that stands for one site of germanium, with no lattice to hold it. The etchant is met in HF–HCl cleans. Clusters and etchants are crossed systematically, so this needn't be a workable etch, and one step's rate isn't a film's etch rate.", "cluster_smiles": "[GeH3][GeH:1]([GeH3])[H:2]", "etchant_smiles": "[FH:3].Cl", "numbered_atoms": "1 is the centre, 2 leaves it, and 3 or an atom like it attacks. Protons on N, O, S and halogens are free to move, so the names are of the starting forms.", "total_charge": 0, "method": {"search": "A learned potential (OrbMol-v2), with a correction for the solvent that we fitted to DFT, searched at random for the complexes, intermediates and saddles, with protons passing directly or by way of the other molecules. It kept only paths on which the named etchant breaks the named bond, though a water may bind the centre too, and which leave the cluster's other bonds whole. So an attack by another of the molecules, on another bond or on a capping group may be faster. Most of that search ran on a quicker network that we taught to copy the potential, which then refined the lowest. All structures are closed shells, so no path by way of radicals, or of the solid's own electrons and holes, was searched.", "structures_and_vibrations": "B3LYP-D4 in PySCF, in a C-PCM continuum of water with SMD's radii (but at least 2 Å for metals), then converged the lowest candidates, followed each saddle downhill to both its ends by relaxations in short steps, and gave the vibrations, by differences of its forces. Its basis is def2-SVP on H to F, and def2-TZVP on heavier atoms without the main groups' f functions, with diffuse functions on N, chalcogens and halogens. Every structure, vibration and energy here is from DFT or beyond. ", "energies": "Final energies are single points by PySCF, in the def2-TZVPD basis with density fitting, in SMD's continuum of water at 25 °C, with SMD18's radii for Br and I and at least 2 Å for each metal. Elements past Kr have def2's scalar-relativistic core potentials, and there is no other relativity, no spin–orbit coupling and no counterpoise correction. The second continuum is C-PCM, with 1.2 times the van der Waals radii (1.32 Å for H, and at least 2.4 Å for metals) and no surface tensions. The values in a vacuum are on the same structures. There most ions with two or more negative charges don't bind their last electrons, which only the basis holds in. CCSD(T) is a composite estimate of its basis limit in a vacuum, with ωB97M-V's solvation energy added: Hartree–Fock in quadruple zeta, MP2's correlation extrapolated from triple and quadruple zeta (both by PySCF), and Psi4's DLPNO-CCSD(T) less its local MP2 in triple zeta, with its normal cut-offs, but for a tight one on pairs and looser ones on triples. The bases are jun-cc-pV(n+d)Z for H, B to F and Al to Cl, cc-pwCVnZ for the d block, and aug-cc-pwCVnZ less its highest diffuse shell for the heavier p block, with core potentials from Cu on. The d block's outer cores and the heavier p block's d shells are correlated, and other cores are frozen. On 14 small reactions of ours, the local approximation was 0.014 eV (0.6% of their mean size) from canonical CCSD(T) on average, and at most 0.04 eV (3%), and bound every complex a little too weakly.", "charges_and_bond_orders": "Charges, Wiberg's bond orders (both in intrinsic atomic orbitals) and frontier levels are ωB97M-V's in SMD. Atoms are numbered by their lines in that point's own structure, and angles are in degrees.", "free_energies": "A free energy adds to each method's energy the zero-point and thermal terms of a rigid rotor and harmonic oscillator, with Grimme's free-rotor entropy for soft modes, at 1 mol/L. Each state is the lowest arrangement that was found for it, with no symmetry number or entropy of conformers, so values are for one bond. Changes of conformer and of hydrogen bonds, the moves of protons away from an intermediate's centre or within the reactants' and products' complexes, and a metal's uptake of water are all taken to be fast.", "barriers_and_rates": "The barrier is the largest rise in free energy along the path, from the separate reactants, their complex, or any intermediate that is reached before that rise's top. B3LYP-D4, with estimated thermal terms, judges which minima off the path are so reached. But where such a minimum seemed deep enough to raise the barrier, and its way in lay within about 30 kJ/mol of that top, ωB97M-V at 25 °C settles it for all methods. Every method's barrier is along the path that is lowest by ωB97M-V, which needn't be its own lowest. Rates are Eyring's, with no tunnelling or recrossing. The continuum is that of pure water at 25 °C at every temperature, which is a rough stand-in for a hot or concentrated bath, and its own entropy is counted in the energy. Bringing molecules together costs a gas's entropy here, so a barrier from the separate reactants probably grows too fast with temperature, by roughly 15 kJ/mol in 100 K, and these rates give no reliable activation energy."}, "known_errors": "These calculations missed their check against measurements, in every method. On 31 measured rates of molecules in water, ωB97M-V's barriers are 13 kJ/mol (17%) off on average, which is over a hundredfold in rate. It orders 49 of 53 clearly different pairs of molecules' rates rightly, but its differences are about as far off as the measured ones are large. Against 19 etch rates of Si, Ge and their compounds, each taken as one site's barrier, it's 27 kJ/mol (30%) off, and orders only 16 of 21 clear pairs rightly, so it doesn't predict selectivities. Its 22 activation energies are 30 kJ/mol (51%) too low on average. No molecule tested an oxidation, fluoride's attack on Si, or any bond of Si or Ge but Si–O, and nothing tested HfO₂, ZrO₂, a low-k film or any III–V compound but AlN. For bonds of Ge, ωB97M-V rightly makes SiGe slower than Si in TMAH, but with a barrier 40 kJ/mol (46%) too high. That of Ge in H₂O₂ is 57 (83%) too high, which wrongly makes it slower than Si there, though it really etches far faster. In our own tests, three new searches in place of the one, with an earlier and less thorough way of following them up, moved 102 barriers by 4 kJ/mol (6%) on average, 13 of them by over 10, and by at most 26. Converging and vibrating the structures again in a triple-zeta basis on every atom moved 21 smaller cases' barriers by 1.2 kJ/mol (1.4%) on average, and by at most 4. The forces leave out the grid's response. Adding it, on a finer grid, moved 34 structures' free energies by 0.3 kJ/mol on average (0.4% of a typical barrier), and by at most 3.", "separate_reactants": {"about": "The zero of every level is the cluster alone at 1 mol/L, and the etchant together with its waters at 1 mol/L, each in the continuum. That leaves out the coming together of Cl⁻, H₃O⁺ and HF from a dilute bath, whose free energy is +45 kJ/mol by ωB97M-V at 1 mol/L, from three waters round each.", "cluster": {"centre": "Ge2", "centre's_charge": 0.15, "centre's_neighbours": [{"atoms": "Ge2–H7", "group": "H, which leaves", "length_ang": 1.546, "bond_order": 0.97, "charge": -0.08}, {"atoms": "Ge2–Ge1", "group": "GeH₃", "length_ang": 2.437, "bond_order": 0.99, "charge": 0.28, "angle_from_the_leaving_atom": 110}, {"atoms": "Ge2–Ge3", "group": "GeH₃", "length_ang": 2.437, "bond_order": 0.99, "charge": 0.28, "angle_from_the_leaving_atom": 110}, {"atoms": "Ge2–H8", "group": "H", "length_ang": 1.546, "bond_order": 0.97, "charge": -0.08, "angle_from_the_leaving_atom": 107}], "highest_filled_eV": -9.348, "lowest_empty_eV": 1.337}, "etchant_with_its_waters": {"molecules": "Cl⁻ + HF + H₃O⁺ + 2 H₂O", "highest_filled_eV": -9.801, "imaginary_modes_counted_as_real_per_cm": ["38i"]}}, "mechanism": "direct: no adduct of the new group was found to lie on the path", "lowest_path_found": [{"point": "the reactants' complex", "molecules": "Ge₃H₈ + HF + Cl⁻ + H₃O⁺ + 2 H₂O", "free_energy_at_25_C_kJ_per_mol": {"ωB97M-V": 31.8, "PBE0-D3(BJ)": 30.7, "r²SCAN-D4": 32.4, "LC-ωPBE-D3(BJ)": 29.8, "ωB97M-V in C-PCM": 55.9}, "energy_without_thermal_terms_by_ωB97M-V_kJ_per_mol": -26.8, "centre": "Ge2", "centre's_charge": 0.14, "centre's_neighbours": [{"atoms": "Ge2–H4", "group": "H, which leaves", "length_ang": 1.542, "bond_order": 0.96, "charge": -0.08}, {"atoms": "Ge2–Ge1", "group": "GeH₃", "length_ang": 2.436, "bond_order": 1.0, "charge": 0.27, "angle_from_the_leaving_atom": 110}, {"atoms": "Ge2–Ge3", "group": "GeH₃", "length_ang": 2.437, "bond_order": 1.0, "charge": 0.27, "angle_from_the_leaving_atom": 110}, {"atoms": "Ge2–H13", "group": "H", "length_ang": 1.546, "bond_order": 0.97, "charge": -0.07, "angle_from_the_leaving_atom": 107}]}, {"point": "saddle 1", "what": "Between the two ends of its descents, Ge2–F5 forms, Ge2–H4 breaks, H17 moves from F5 to O8, H18 moves from Cl6 to H4 and H21 moves from O8 to O9.", "unstable_mode_per_cm": "417i", "that_mode_mostly_changes": ["Cl6–H18", "H4–H18"], "free_energy_at_25_C_kJ_per_mol": {"ωB97M-V": 120.6, "PBE0-D3(BJ)": 118.0, "r²SCAN-D4": 108.5, "LC-ωPBE-D3(BJ)": 126.5, "ωB97M-V in C-PCM": 131.1}, "energy_without_thermal_terms_by_ωB97M-V_kJ_per_mol": 76.9, "centre": "Ge2", "centre's_charge": 0.36, "centre's_neighbours": [{"atoms": "Ge2–H4", "group": "H₂, which leaves", "length_ang": 1.779, "bond_order": 0.4, "charge": -0.12}, {"atoms": "Ge2–Ge1", "group": "GeH₃", "length_ang": 2.442, "bond_order": 0.97, "charge": 0.31, "angle_from_the_leaving_atom": 95}, {"atoms": "Ge2–Ge3", "group": "GeH₃", "length_ang": 2.439, "bond_order": 0.97, "charge": 0.31, "angle_from_the_leaving_atom": 96}, {"atoms": "Ge2–F5", "group": "F", "length_ang": 2.328, "bond_order": 0.18, "charge": -0.58, "hydrogen_bonds_accepted": 1, "angle_from_the_leaving_atom": 173}, {"atoms": "Ge2–H13", "group": "H", "length_ang": 1.541, "bond_order": 0.95, "charge": -0.05, "angle_from_the_leaving_atom": 89}], "other_changing_bonds": [{"atoms": "H4–H18", "length_ang": 0.923, "bond_order": 0.47}, {"atoms": "F5–H17", "length_ang": 1.153, "bond_order": 0.4}, {"atoms": "Cl6–H18", "length_ang": 1.677, "bond_order": 0.36}, {"atoms": "O8–H17", "length_ang": 1.194, "bond_order": 0.43}, {"atoms": "O9–H21", "length_ang": 1.569, "bond_order": 0.17}]}, {"point": "the products' complex", "molecules": "Ge₃H₇F + Cl⁻ + H₃O⁺ + H₂ + 2 H₂O", "free_energy_at_25_C_kJ_per_mol": {"ωB97M-V": 13.6, "PBE0-D3(BJ)": 27.6, "r²SCAN-D4": 21.5, "LC-ωPBE-D3(BJ)": 22.6, "ωB97M-V in C-PCM": 32.7}, "energy_without_thermal_terms_by_ωB97M-V_kJ_per_mol": -29.9, "centre": "Ge2", "centre's_charge": 0.59, "centre's_neighbours": [{"atoms": "Ge2–H4", "group": "H₂, which leaves", "length_ang": 3.025, "bond_order": 0, "charge": 0.01}, {"atoms": "Ge2–Ge1", "group": "GeH₃", "length_ang": 2.446, "bond_order": 0.97, "charge": 0.28}, {"atoms": "Ge2–Ge3", "group": "GeH₃", "length_ang": 2.447, "bond_order": 0.97, "charge": 0.28}, {"atoms": "Ge2–F5", "group": "F", "length_ang": 1.863, "bond_order": 0.53, "charge": -0.57, "hydrogen_bonds_accepted": 1}, {"atoms": "Ge2–H13", "group": "H", "length_ang": 1.542, "bond_order": 0.95, "charge": -0.07}]}], "barrier": {"at_25_C_kJ_per_mol": {"ωB97M-V": 120.6, "PBE0-D3(BJ)": 118.0, "r²SCAN-D4": 108.5, "LC-ωPBE-D3(BJ)": 126.5, "ωB97M-V in C-PCM": 131.1}, "range_over_the_methods_kJ_per_mol": 22.6, "that_range_as_percent_of_ωB97M-V's_barrier": 19, "by_ωB97M-V_it_runs": "from the separate reactants to saddle 1", "its_parts_by_ωB97M-V_kJ_per_mol": {"energy_in_a_vacuum": 53.6, "the_continuum": 23.2, "zero_point_energy": -7.4, "thermal_enthalpy": 4.2, "minus_T_times_entropy": 46.9}, "the_same_rise_by_the_structures'_B3LYP-D4_kJ_per_mol": 115.3}, "rates": [{"celsius": 25, "barrier_by_ωB97M-V_kJ_per_mol": 120.6, "log10_of_the_rate_per_second_with_1_mol_per_L_of_etchant_with_its_parts_together": {"ωB97M-V": -8.3, "PBE0-D3(BJ)": -7.9, "r²SCAN-D4": -6.2, "LC-ωPBE-D3(BJ)": -9.4, "ωB97M-V in C-PCM": -10.2}}, {"celsius": 80, "barrier_by_ωB97M-V_kJ_per_mol": 129.6, "log10_of_the_rate_per_second_with_1_mol_per_L_of_etchant_with_its_parts_together": {"ωB97M-V": -6.3, "PBE0-D3(BJ)": -5.9, "r²SCAN-D4": -4.5, "LC-ωPBE-D3(BJ)": -7.2, "ωB97M-V in C-PCM": -7.9}}], "net_reaction": {"about": "That bond's reaction with the neutral reagent, between separate molecules in the continuum with no explicit water, each at 1 mol/L but for water, which is pure. Against eight measured equilibria, ωB97M-V's net reactions are 28 kJ/mol (109%) too favourable for the four in which HF replaces a borate's OH, and 6 (47%) off on average for the rest. Against the NBS tables (Wagman et al., J. Phys. Chem. Ref. Data 11, Suppl. 2, 1982), ωB97M-V in SMD hydrates a lone HF 14 kJ/mol (43%) too weakly, and a water 4 kJ/mol (16%) too strongly, which by itself makes the side with HF too high.", "smiles": "F + [GeH3][GeH2][GeH3] >> [F][GeH]([GeH3])[GeH3] + [H][H]", "free_energy_at_25_C_kJ_per_mol": {"ωB97M-V": -27.2, "PBE0-D3(BJ)": -18.7, "r²SCAN-D4": -31.8, "LC-ωPBE-D3(BJ)": -21.8, "CCSD(T)": -19.0, "ωB97M-V in C-PCM": -24.4}, "energy_without_thermal_terms_by_ωB97M-V_kJ_per_mol": -21.5}, "starts_in_the_search": 10300, "series": ["Ge–H, with H or GeH₃ on the centre, in which what changes is the number of GeH₃ groups on the centre", "MH–H with two M′H₃ groups, in which what changes is the elements M and M′", "GeH(GeH₃)₂–H with each etchant"], "structures_ang": {"the separate cluster": ["Ge 0.078 -1.775 1.013", "Ge -0.942 0.286 0.205", "Ge 0.616 1.564 -1.163", "H 1.325 -1.458 1.865", "H -0.905 -2.591 1.881", "H 0.518 -2.656 -0.175", "H -2.202 -0.053 -0.624", "H -1.400 1.145 1.406", "H -0.028 2.865 -1.689", "H 1.074 0.728 -2.376", "H 1.867 1.945 -0.344"], "the reactants' complex": ["Ge -1.212 2.596 1.046", "Ge -1.008 1.320 -1.019", "Ge 1.268 1.417 -1.885", "H -1.412 -0.147 -0.771", "F 2.161 -1.915 -0.250", "Cl -1.867 -3.318 0.216", "O 0.327 -2.415 -1.641", "O 1.303 -0.396 1.571", "O -0.992 -1.100 2.125", "H -1.143 4.109 0.749", "H -2.545 2.306 1.767", "H -0.058 2.252 2.011", "H -1.982 1.891 -2.075", "H 1.507 2.753 -2.619", "H 1.546 0.266 -2.874", "H 2.289 1.320 -0.733", "H 1.270 0.513 1.220", "H -0.431 -2.715 -1.051", "H 1.310 -2.145 -0.911", "H 0.025 -1.590 -2.059", "H 1.669 -0.992 0.834", "H 0.290 -0.707 1.810", "H -1.294 -1.834 1.518", "H -1.022 -1.470 3.022"], "saddle 1": ["Ge 1.140 1.977 0.426", "Ge -1.112 1.101 0.783", "Ge -1.966 -1.128 0.279", "H -0.917 0.848 2.532", "F -1.624 1.578 -1.438", "Cl 0.889 -0.692 3.590", "O 1.442 -2.103 0.753", "O -0.222 0.393 -2.900", "O 1.673 -0.862 -1.665", "H 2.195 0.937 0.825", "H 1.295 3.225 1.319", "H 1.319 2.374 -1.048", "H -2.181 2.169 1.084", "H -1.276 -1.691 -0.972", "H -3.478 -0.993 0.011", "H -1.739 -2.069 1.475", "H -0.943 0.990 -2.158", "H -0.260 0.292 2.866", "H 1.534 -1.254 -0.765", "H 0.769 -2.801 0.719", "H 0.497 -0.104 -2.374", "H -0.740 -0.283 -3.367", "H 1.264 -1.630 1.594", "H 2.439 -0.275 -1.569"], "the products' complex": ["Ge 1.855 0.115 2.318", "Ge 1.294 -1.515 0.583", "Ge 0.991 -0.719 -1.711", "H 3.974 -0.383 -0.242", "F -0.427 -2.046 1.064", "Cl -2.208 2.538 -2.338", "O -3.378 -0.130 -1.322", "O -0.769 1.999 0.334", "O -2.122 -0.071 0.884", "H 2.086 1.486 1.658", "H 3.125 -0.319 3.070", "H 0.671 0.208 3.299", "H 2.023 -2.869 0.708", "H 1.314 0.783 -1.767", "H -0.472 -0.954 -2.122", "H 1.931 -1.485 -2.659", "H -3.071 0.727 -1.726", "H 0.167 1.803 0.164", "H -4.339 -0.040 -1.225", "H 4.229 -1.090 -0.115", "H -1.155 2.232 -0.553", "H -1.526 -0.865 0.965", "H -2.677 -0.165 0.011", "H -1.515 0.760 0.721"]}, "run_times": ["search by a learned potential (OrbMol-v2) plus a model of solvation (24 atoms): 575 s on 32 vCPUs (AMD EPYC).", "convergence of saddles, with the descents to their ends, by B3LYP-D4 in C-PCM water, in PySCF (24 atoms): 836 s on 8 vCPUs (AMD EPYC).", "relaxation of the lowest candidates by B3LYP-D4 in C-PCM water, in PySCF, 2 runs (24 atoms): 505 to 516 s each on 8 vCPUs (AMD EPYC).", "vibrations by B3LYP-D4 in C-PCM water, in PySCF, 3 runs (24 atoms): 806 to 1,023 s each on 16 vCPUs (AMD EPYC, Intel Xeon).", "search by a learned potential (OrbMol-v2) plus a model of solvation, 3 runs (11 to 13 atoms): 69 to 255 s each on 16 vCPUs (AMD EPYC, Intel Xeon).", "relaxation of the lowest candidates by B3LYP-D4 in C-PCM water, in PySCF, 5 runs (2 to 13 atoms): 12 to 258 s each on 4 vCPUs (AMD EPYC).", "vibrations by B3LYP-D4 in C-PCM water, in PySCF, 5 runs (2 to 13 atoms): 4 to 311 s each on 4 vCPUs (AMD EPYC).", "search by a learned potential (OrbMol-v2) plus a model of solvation, 2 runs (2 atoms): 11 to 13 s each on 4 vCPUs (AMD EPYC).", "def2-TZVPD single points in PySCF, in four functionals in SMD water, and in ωB97M-V also in C-PCM and a vacuum, 8 runs (2 to 24 atoms): 5 to 1,011 s each on 4 vCPUs (AMD EPYC, Intel Xeon)."]}